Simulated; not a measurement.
{"formula": "CuBSe2", "space_group": "I-42d", "property": "point defect", "of": {"defect": "N on Se's site"}, "method": {"name": "HSE06 supercell at one k-point, with the atoms held where r²SCAN left them after a search in PBEsol, and corrected for its size", "program": "VASP 6.6.1, with our DFT code for the band gap and the permittivities, our DFT code for the step to the valence-band top, and pydefect 0.10.1 for the correction", "known_error": "Only two deep acceptors' levels were checked, which were 0.06 and 0.13 eV deeper than measured. Any check of this hybrid's levels against measurement, here or in the notes, used r²SCAN's step from the supercell's highest filled level to the valence-band top. None was repeated with the hybrid's own step, which is used here. That step is calculated in our DFT code, and is taken to be the same in VASP."}, "notes": ["Charges from +1 to −1 were calculated, in a supercell of 48 atoms whose images lie 9.7 Å apart. There, at one mean-value k-point, away from Γ, VASP relaxed seven defect structures with PBEsol, and then, with r²SCAN, the best at each charge that the defect held. A relaxation stops, often at its first step in the second functional, once it is predicted to gain under 4 meV more in the first or 8 meV in the second, and that gain is counted. One that runs out of steps may have up to 50 meV left. The size correction (after Kumagai and Oba) uses a static permittivity of 9.9.", "Only the nearest neighbours are listed, so longer bonds may be left out.", "A shallow level's depth isn't the hybrid's own, since the model takes its mass and permittivity from the study in r²SCAN.", "The remaining notes are on the crystal's structure and ground state.", "r²SCAN puts Cu's and Ag's filled d levels too high, so such a compound's gap is typically 0.6 to 1.1 eV too narrow, and can close."], "structure": {"cell": {"a": 5.287, "c": 9.67}, "sites": [["Cu", "4a", 0, 0, 0], ["B", "4b", 0, 0, 0.5], ["Se", "8d", 0.2963, 0.25, 0.125]], "relaxed_in": "r²SCAN", "starting_structure": "a calculated one from the Materials Project"}, "values": {"host_band_gap_eV": 2.39, "stable_charges": [0, -1], "transition_levels": [{"charges": "0/-1", "above_valence_band_eV": 0.07, "below_conduction_band_eV": 2.33, "kind": "shallow acceptor"}]}, "ground_state": {"method": "r²SCAN", "program": "our DFT code", "energy_above_hull_meV_per_atom": 42, "magnetic_order": "none"}, "notes_on_the_results": {"notes": ["VASP then ran HSE06 on two of the defect's structures and on the perfect cell, with the atoms held. Those are the states that were stable in r²SCAN or might become so, and the hybrid hasn't tested any other charge. The valence-band top is the perfect cell's highest level, moved by HSE06's own step from its k-point to the true top, and the gap of 2.4 eV is HSE06's by our DFT code. The step from the perfect cell's highest filled level to the valence-band top is 0.47 eV, by two HSE06 runs in our DFT code on r²SCAN's structures: the perfect supercell at its one k-point, and the crystal's own cell on a k-mesh. Having only one k-point shifts that level, usually downwards through the exact exchange, and counting the step from it cancels that error.", "As the Fermi level rises through the gap, the defect's charge goes from 0 to −1. (0/−1) is shallow: no deeper state of its hole was found, and a hydrogen-like model with a calculated band mass of 0.47 free-electron masses binds it by roughly 0.065 eV. No positive state was found to be stable in the gap.", "Counting from the valence-band top, the study from r²SCAN's energies, in the same gap, has (0/−1) shallow, about 0.065 eV from the valence-band top by a hydrogen-like model.", "At a charge of −1, it has 2 B at 1.47 Å and 2 Cu at 2.08 Å, where Se had 2 B at 2.09 Å and 2 Cu at 2.38 Å, and lies 0.3 Å off the site."]}, "run_times": {"this_property": ["Our DFT code, r²SCAN single point (8 atoms, 75 k-points): 4 s on 4 vCPUs (AMD EPYC).", "Our DFT code, HSE06 single point with band energies (8 atoms, 75 k-points, bands at 2 k-points): 17 s on 16 vCPUs (AMD EPYC).", "Our DFT code, r²SCAN single point with band energies (8 atoms, 147 k-points, bands at 4 k-points): 13 s on 4 vCPUs (AMD EPYC).", "Our DFT code, r²SCAN DFPT Γ-point phonons, permittivity and Born charges with their ground state (8 atoms, 5×5×5 k-mesh, 5×5×5 k-mesh for the density and further k-points of its own for the field's response): 31 s on 16 vCPUs (Intel Xeon).", "pydefect, finite-size charge corrections, 7 runs: 2 s each on 4 vCPUs (Intel Xeon), summing to 14 s.", "Our DFT code, HSE06 single point of the perfect supercell for the step to the valence-band top (48 atoms, 1 k-point): 12 s on 16 vCPUs (Intel Xeon).", "Our DFT code, HSE06 single point with band edges for the step to the valence-band top (8 atoms, 180 k-points): 16 s on 16 vCPUs (Intel Xeon).", "Its runs, timed or not, include those on the perfect crystal, and the semilocal search for the defect's structures."]}}